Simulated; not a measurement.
{"formula": "CH6N8O5", "space_group": "P2_1/m", "property": "band gap", "method": {"name": "HSE06, without phonons or spin–orbit coupling, but for the values that name the coupling", "program": "dft", "known_error": "In our tests on crystals of molecules or rare-gas atoms, HSE06's gap was 2 to 4.6 eV narrower than our G₀W₀'s and 3.8 narrower than one measured band gap, though 0.3 above one edge of absorption."}, "notes": ["Coordinates of k are in the reciprocal axes of the conventional cell."], "values": {"band_gap_eV": 4.61, "gap_type": "direct", "valence_top_at": "Γ", "conduction_bottom_at": "Γ", "least_direct_gap_eV": 4.61, "band_gap_with_spin_orbit_eV": 4.61}, "structure": {"cell": {"a": 7.184, "b": 5.739, "c": 9.818, "beta": 110.46}, "sites": [["C", "2e", 0.094, 0.25, 0.1512], ["H", "2e", 0.034, 0.25, 0.7571], ["H", "2e", 0.2034, 0.25, 0.3713], ["H", "2e", 0.2539, 0.25, 0.0203], ["H", "2e", 0.2512, 0.25, 0.7635], ["H", "2e", 0.3965, 0.25, 0.2086], ["H", "2e", 0.9446, 0.25, 0.2943], ["O", "2e", 0.1698, 0.25, 0.8242], ["O", "2e", 0.3687, 0.25, 0.6057], ["O", "2e", 0.6893, 0.25, 0.7138], ["O", "2e", 0.6927, 0.25, 0.3113], ["O", "2e", 0.8822, 0.25, 0.5377], ["N", "2e", 0.0792, 0.25, 0.2809], ["N", "2e", 0.2626, 0.25, 0.1267], ["N", "2e", 0.5387, 0.25, 0.4637], ["N", "2e", 0.5414, 0.25, 0.6042], ["N", "2e", 0.5977, 0.25, 0.0094], ["N", "2e", 0.7173, 0.25, 0.4437], ["N", "2e", 0.7613, 0.25, 0.0291], ["N", "2e", 0.9306, 0.25, 0.0241]], "relaxed_in": "r²SCAN+rVV10", "starting_structure": "a measured one from the Crystallography Open Database"}, "ground_state": {"method": "r²SCAN+rVV10", "program": "dft", "energy_above_hull_meV_per_atom": 498, "band_gap_eV": 3.54, "magnetic_order": "none"}, "notes_on_the_results": {"notes": ["The conduction bands are as low at the zone-boundary point k = (0, 0, 0.5), to within 0.01 eV.", "Spin–orbit coupling doesn't change the gap in r²SCAN on this structure, and so is taken not to change HSE06's."]}, "run_times": {"this_property": ["HSE06 single point with band energies (40 atoms, 12 k-points, bands at 7 k-points): 21 s on 16 vCPUs (AMD EPYC).", "r²SCAN single point (40 atoms, 24 k-points): 11 s on 4 vCPUs (AMD EPYC).", "r²SCAN single point (40 atoms, 96 k-points): 8 s on 16 vCPUs (AMD EPYC).", "r²SCAN single point with band energies, 2 runs (40 atoms, 24 k-points): 10 s (bands at 41 k-points) and 14 s (bands at 85 k-points) on 16 vCPUs (AMD EPYC).", "r²SCAN+SOC single point with band energies (40 atoms, 24 k-points, with a search for the band edges over many further k-points): 23 s on 16 vCPUs (AMD EPYC).", "Together these used 21 vCPU-minutes.", "Of these, the runs added for a study of the band edges with spin–orbit coupling (methods run: r²SCAN, r²SCAN+SOC) used 15 vCPU-minutes.", "A calculation may also rest on runs that weren't added for it."]}}